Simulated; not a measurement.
{"formula": "MgC20N2F28", "space_group": "P-1", "property": "Bader charges", "method": {"name": "r²SCAN+rVV10, with Bader's analysis of the density", "program": "our DFT code", "known_error": "In our tests on over 100 crystals, our DFT code's and VASP's mean charges of an element differed by 0.01 e in the median, and by about 0.3 e at most, in perchlorates, where our DFT code's match a calculation with all the electrons."}, "notes": ["Sites are numbered by element in the order of the structure's list, and are given only where an element's atoms differ by 0.05 e or more.", "A Bader charge is not an oxidation state: in a salt it's usually smaller, and in an alloy it also counts how the atoms share the space.", "Our own script averages the atoms' charges, and gives any maximum of the density on a bond between two like atoms of a non-metal or metalloid to those atoms.", "The remaining notes are on the crystal's structure and ground state.", "In a crystal of molecules, the gap in r²SCAN+rVV10 was typically 35 to 45% narrower than by G₀W₀ in our tests."], "values": {"mean_charges_e": {"Mg": 1.77, "C": 0.98, "N": -1.34, "F": -0.67}, "charges_of_unlike_sites_e": {"C1": 0.48, "C2": 1.87, "C3": 1.87, "C4": 1.93, "C5": 0.6, "C6": 0.57, "C7": 0.64, "C8": 0.63, "C9": 0.63, "C10": 0.57}, "mean_basin_volumes_Å3": {"Mg": 5.2, "C": 6.3, "N": 13.8, "F": 14.3}}, "structure": {"cell": {"a": 6.591, "b": 9.763, "c": 10.278, "alpha": 63.59, "beta": 87.55, "gamma": 75.67}, "sites": [["Mg", "1a", 0, 0, 0], ["C", "2i", 0.1168, 0.839, 0.2966], ["C", "2i", 0.1262, 0.13, 0.693], ["C", "2i", 0.1812, 0.9954, 0.2631], ["C", "2i", 0.2281, 0.7107, 0.4467], ["C", "2i", 0.2805, 0.5257, 0.2299], ["C", "2i", 0.3124, 0.6774, 0.1794], ["C", "2i", 0.3471, 0.4241, 0.8939], ["C", "2i", 0.3838, 0.5727, 0.8404], ["C", "2i", 0.4302, 0.4022, 0.2221], ["C", "2i", 0.5034, 0.6968, 0.1177], ["N", "2i", 0.1578, 0.8073, 0.1736], ["F", "2i", 0.1038, 0.1045, 0.1207], ["F", "2i", 0.1013, 0.4964, 0.2862], ["F", "2i", 0.1053, 0.0653, 0.3455], ["F", "2i", 0.1925, 0.256, 0.6662], ["F", "2i", 0.1688, 0.5773, 0.491], ["F", "2i", 0.1716, 0.3983, 0.9588], ["F", "2i", 0.1825, 0.763, 0.548], ["F", "2i", 0.2037, 0.0736, 0.6008], ["F", "2i", 0.2175, 0.0149, 0.8312], ["F", "2i", 0.2426, 0.6902, 0.8514], ["F", "2i", 0.3953, 0.259, 0.2727], ["F", "2i", 0.3873, 0.9737, 0.2651], ["F", "2i", 0.4367, 0.6762, 0.4418], ["F", "2i", 0.4572, 0.1607, 0.9361]], "relaxed_in": "r²SCAN+rVV10", "starting_structure": "a measured one from the Crystallography Open Database"}, "ground_state": {"method": "r²SCAN+rVV10", "program": "our DFT code", "energy_above_hull_meV_per_atom": 309, "magnetic_order": "none"}, "notes_on_the_results": {"notes": ["The basins leave out 3% of the cell, where the density is under 0.001 electrons per bohr³.", "The remaining notes are on the crystal's structure and ground state.", "Its volume ends 5% smaller than in the measured structure from which it began. The calculation leaves out thermal and zero-point expansion."]}, "run_times": {"this_property": ["Our DFT code, r²SCAN+rVV10 single point with Bader charges (51 atoms, 80 k-points): 74 s on 16 vCPUs (Intel Xeon)."]}}